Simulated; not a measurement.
{"material": "amorphous Si₀.₇Al₀.₃O₀.₇₄N₀.₇₄ on monolayer MoS₂", "family": "amorphous insulators on monolayer channels", "design": {"channel": "MoS2", "host": "Si", "guest": "Al", "share": 0.3, "nitrogen": 0.5}, "what": "one periodic stack of amorphous Si₀.₇Al₀.₃O₀.₇₄N₀.₇₄ and monolayer MoS₂, with two interfaces", "formula": "Al17Mo12H8N43O43S24Si39", "method": "A stack is periodic, with one perfect trigonal prismatic sheet of 12 formula units between the two faces of a film of the insulator. The film was melted and quenched alone by the learned potential PET-MAD, with every mass set to 25 u, and four hydrogens on each face, which extra anions balance (two H₂O in an oxide). Restraints kept it within 21 Å, the anions apart, and each hydrogen on an anion near its face. That potential, with D3's dispersion, laid the sheet on the film and set the stack's height. Then r²SCAN+rVV10 relaxed its atoms for up to about eight steps at Γ, and r²SCAN at one other k-point lined up the sheet and the film's middle by the potentials at their atoms. The insulator's edges are medians over 6 cells of the glass alone, which PET-MAD quenched and r²SCAN relaxed. They are from PBE0 with 1/ε∞ of exact exchange, in one snapshot of PET-MAD's zero-point and 300 K vibrations. The sheet is cut from the 2H crystal, as r²SCAN+rVV10 relaxes that. Its edges are the free sheet's in HSE06, each moved as spin–orbit coupling moves r²SCAN's. The code is our DFT code, but for the crystal, the spin–orbit shifts and the glass's ε∞, which are VASP's.", "check_against_measurements": {"summary": "This method failed its check, against 20 barriers for holes by photoemission on MoS₂ and WS₂ of one or more layers. A change of insulator was 1.31 eV off (root mean square), where 0.5 was allowed and predicting no change gives 1.28. The values were 1.0 eV off, and the worst, one each of TiO₂ and ZnO, 2.5 eV. Three changes of channel on silica were 0.95 eV off, against 0.57. Six conduction edges by internal photoemission were from 0.4 eV too low to 1.4 eV too high. These figures are from before hydrogen was tethered to the anions in the melt. The channel's gap, which the barrier for electrons subtracts, is unchecked, as are the density, the permittivity and the bonds.", "properties": {}}, "caveats": ["The barriers rest on the dipoles of the film's faces, which the potential and the assumed amount of hydrogen set, and the standard errors leave that out. The potential feels no long-range field, and nothing keeps a film unpolarised. So a stack's barriers are for the film's middle, between faces whose own can differ by 2 eV. An insulator that is grown on a sheet may meet it quite differently, and its screening of the sheet's gap isn't included.", "A stack has a gap if r²SCAN gives it over 0.3 eV at its one k-point. The others are averaged in, and the mean is unsound if they are the majority.", "By our own rule, a cell is partly crystallised if its cations' strongest Bragg peak is over half a perfect crystal's. Glassy ones have 0.15 to 0.4 of it, and some lie between.", "The hybrid's gaps of these glasses can miss those of real films by about 2 eV either way. Silica's is 9.9 eV against a measured 8.9 (Afanas'ev and Stesmans, 2000).", "The quick quench leaves defects in some films, such as molecules of water, or silicon with under four anions."], "against_photoemission": "This very pair wasn't compared. In the check's SiO₂ on monolayer MoS₂, the insulator's conduction edge over the channel's valence edge is 1.41 eV above one group's measured value. In the check's SiO₂ on multilayer MoS₂, the insulator's conduction edge over the channel's valence edge is 0.97 eV above one group's measured value. Nitrogen moves the valence edge, and this design may miss by another amount.", "this_stack": {"electron_barrier_ev": 1.807, "hole_barrier_ev": 2.057, "r2scan_gap_at_one_k_point_ev": 2.045}, "mean_of_all_stacks": {"electron_barrier_ev": 2.565, "hole_barrier_ev": 1.308, "percent_with_a_gap": 75.0}, "partly_crystallised": false, "strongest_bragg_peak_of_the_cations": 0.184, "closest_pair_across_without_hydrogen": {"atoms": "S–O", "angstrom": 2.94}, "hydrogens_on_no_anion": 0, "oxygens_with_two_or_more_hydrogens": 0, "silicons_with_under_four_anions": 2, "quench_ps": 14.1, "structure_from_learned_potential": {"lattice_angstrom": [[11.0, 0.0, 0.0], [-5.5, 9.526, 0.0], [0.0, 0.0, 26.362]], "sites_fractional": [["Mo", 0.1656, 0.669, 0.0642], ["S", 0.8333, 0.3367, 0.0049], ["S", 0.8332, 0.3371, 0.1232], ["Mo", 0.3328, 0.0025, 0.0643], ["S", 0.0001, 0.6704, 0.0054], ["S", 0.9997, 0.6703, 0.1233], ["Mo", 0.1661, 0.1698, 0.0643], ["S", 0.8342, 0.8368, 0.0046], ["S", 0.8321, 0.836, 0.1224], ["Mo", 0.3307, 0.5016, 0.0638], ["S", 0.0009, 0.1706, 0.0051], ["S", 0.9988, 0.1696, 0.1231], ["Mo", 0.4981, 0.8354, 0.0638], ["S", 0.1646, 0.5024, 0.0052], ["S", 0.1652, 0.5024, 0.1231], ["Mo", 0.4991, 0.3364, 0.0642], ["S", 0.1665, 0.003, 0.0053], ["S", 0.1657, 0.0029, 0.1233], ["Mo", 0.6662, 0.6703, 0.0632], ["S", 0.3323, 0.3361, 0.005], ["S", 0.3327, 0.3368, 0.1231], ["Mo", 0.8337, 0.0031, 0.0638], ["S", 0.4976, 0.6686, 0.0046], ["S", 0.4984, 0.6682, 0.1218], ["Mo", 0.6671, 0.1707, 0.0643], ["S", 0.3316, 0.8356, 0.0051], ["S", 0.3328, 0.836, 0.1232], ["Mo", 0.8336, 0.5036, 0.0642], ["S", 0.5006, 0.1695, 0.0058], ["S", 0.5002, 0.1704, 0.1231], ["Mo", 0.9996, 0.8361, 0.0641], ["S", 0.6662, 0.5032, 0.0054], ["S", 0.6664, 0.5051, 0.1224], ["Mo", 0.9994, 0.3363, 0.0641], ["S", 0.6654, 0.0029, 0.0055], ["S", 0.6665, 0.0034, 0.1226], ["Al", 0.5971, 0.1938, 0.5617], ["O", 0.9591, 0.1071, 0.6192], ["Al", 0.7311, 0.0062, 0.3314], ["Si", 0.0735, 0.4246, 0.5555], ["Al", 0.7046, 0.5041, 0.2578], ["Si", 0.9641, 0.0722, 0.389], ["O", 0.6984, 0.3835, 0.5888], ["O", 0.6868, 0.838, 0.3193], ["O", 0.9836, 0.8887, 0.5989], ["N", 0.2291, 0.6873, 0.6642], ["Si", 0.1127, 0.5931, 0.8614], ["Si", 0.1428, 0.7734, 0.3596], ["N", 0.8759, 0.9057, 0.4137], ["Al", 0.8363, 0.0359, 0.8421], ["N", 0.1418, 0.6793, 0.8016], ["O", 0.8214, 0.1163, 0.3852], ["Si", 0.3338, 0.5601, 0.8444], ["N", 0.2432, 0.4036, 0.8113], ["N", 0.25, 0.8937, 0.5093], ["N", 0.9207, 0.3197, 0.4473], ["N", 0.7234, 0.1739, 0.6177], ["Al", 0.9647, 0.786, 0.2754], ["O", 0.4252, 0.4679, 0.7388], ["O", 0.6376, 0.3628, 0.2196], ["Si", 0.8093, 0.3191, 0.7427], ["N", 0.7029, 0.6602, 0.5857], ["Si", 0.3611, 0.5527, 0.4928], ["O", 0.83, 0.4388, 0.7908], ["N", 0.9788, 0.4565, 0.6076], ["O", 0.6757, 0.5643, 0.7088], ["O", 0.4028, 0.7788, 0.3688], ["O", 0.1149, 0.9614, 0.2755], ["Al", 0.5487, 0.1754, 0.4443], ["Al", 0.2796, 0.0825, 0.7053], ["N", 0.4834, 0.66, 0.6655], ["N", 0.4149, 0.4705, 0.4501], ["Si", 0.2735, 0.0635, 0.524], ["Si", 0.7537, 0.895, 0.4552], ["Si", 0.3461, 0.3384, 0.7784], ["N", 0.31, 0.113, 0.4584], ["N", 0.0734, 0.5588, 0.5078], ["Si", 0.8237, 0.0967, 0.5898], ["N", 0.4562, 0.1587, 0.6714], ["O", 0.4047, 0.1875, 0.8996], ["O", 0.6434, 0.9564, 0.8142], ["O", 0.9518, 0.6449, 0.7332], ["Si", 0.581, 0.0645, 0.7991], ["Al", 0.6411, 0.8431, 0.6469], ["N", 0.414, 0.1463, 0.5648], ["N", 0.2853, 0.9368, 0.3429], ["N", 0.6273, 0.1948, 0.845], ["N", 0.1583, 0.7786, 0.4257], ["Si", 0.2817, 0.834, 0.7707], ["Si", 0.0841, 0.4549, 0.4597], ["Si", 0.811, 0.3605, 0.6264], ["N", 0.3429, 0.7015, 0.4735], ["O", 0.7027, 0.2771, 0.3936], ["O", 0.5014, 0.6566, 0.8379], ["O", 0.7838, 0.856, 0.8367], ["O", 0.7851, 0.8303, 0.667], ["Si", 0.0083, 0.0304, 0.2682], ["Al", 0.1687, 0.2629, 0.3077], ["N", 0.9407, 0.3908, 0.3404], ["O", 0.161, 0.5057, 0.406], ["O", 0.2038, 0.4309, 0.3155], ["Si", 0.1941, 0.725, 0.4874], ["N", 0.6751, 0.4195, 0.8879], ["N", 0.5235, 0.3227, 0.4173], ["Si", 0.8164, 0.1988, 0.4916], ["N", 0.9996, 0.397, 0.7479], ["N", 0.204, 0.4599, 0.6015], ["O", 0.8319, 0.1126, 0.8977], ["O", 0.5293, 0.9119, 0.6708], ["Si", 0.3873, 0.2107, 0.6221], ["N", 0.6949, 0.916, 0.5812], ["O", 0.7256, 0.4557, 0.324], ["N", 0.7904, 0.3968, 0.6883], ["O", 0.5846, 0.0295, 0.3268], ["Si", 0.5553, 0.6064, 0.7155], ["Si", 0.5706, 0.4748, 0.4551], ["O", 0.6445, 0.6207, 0.2618], ["Si", 0.6728, 0.4155, 0.382], ["N", 0.9721, 0.0893, 0.3252], ["N", 0.2732, 0.211, 0.3456], ["Al", 0.8302, 0.429, 0.8613], ["N", 0.1788, 0.4058, 0.5015], ["O", 0.882, 0.649, 0.6437], ["Si", 0.0041, 0.5582, 0.7668], ["Si", 0.1245, 0.4965, 0.3448], ["Si", 0.2805, 0.9478, 0.445], ["N", 0.2654, 0.6222, 0.8834], ["N", 0.7242, 0.5678, 0.4168], ["Si", 0.8183, 0.5652, 0.6953], ["O", 0.3761, 0.7665, 0.7474], ["N", 0.1432, 0.1052, 0.5408], ["Al", 0.857, 0.7394, 0.3936], ["N", 0.4624, 0.395, 0.6095], ["Al", 0.394, 0.5196, 0.607], ["O", 0.4639, 0.3352, 0.8159], ["O", 0.2594, 0.1898, 0.752], ["Si", 0.4483, 0.8135, 0.4285], ["N", 0.4523, 0.981, 0.4238], ["O", 0.9632, 0.1693, 0.8044], ["Si", 0.4358, 0.9388, 0.3552], ["Si", 0.5325, 0.2866, 0.8612], ["N", 0.6592, 0.1861, 0.4993], ["N", 0.1309, 0.6422, 0.3231], ["N", 0.2147, 0.1214, 0.6436], ["Si", 0.3898, 0.7484, 0.6864], ["Si", 0.6328, 0.794, 0.8105], ["Si", 0.8435, 0.7656, 0.6241], ["Si", 0.8554, 0.2843, 0.3876], ["Si", 0.6973, 0.7855, 0.2625], ["O", 0.608, 0.8478, 0.4269], ["O", 0.6042, 0.8309, 0.2277], ["Si", 0.0783, 0.0607, 0.6032], ["O", 0.8083, 0.0467, 0.4804], ["Al", 0.3293, 0.2615, 0.4112], ["O", 0.0135, 0.4129, 0.8469], ["O", 0.8957, 0.6079, 0.2557], ["Si", 0.6145, 0.4793, 0.5749], ["Si", 0.0581, 0.3365, 0.8014], ["Si", 0.64, 0.7513, 0.5508], ["N", 0.4103, 0.1313, 0.2537], ["O", 0.7202, 0.7766, 0.4967], ["O", 0.4106, 0.9636, 0.8037], ["O", 0.0804, 0.1761, 0.4309], ["N", 0.9705, 0.739, 0.3448], ["O", 0.9751, 0.5852, 0.8864], ["O", 0.6109, 0.4584, 0.5133], ["Al", 0.9325, 0.5487, 0.3151], ["Si", 0.1366, 0.5377, 0.6375], ["Al", 0.582, 0.1013, 0.6775], ["O", 0.6201, 0.7443, 0.7526], ["O", 0.2323, 0.9163, 0.7337], ["N", 0.8734, 0.8746, 0.2481], ["N", 0.6698, 0.1524, 0.7444], ["Al", 0.2839, 0.078, 0.306], ["N", 0.4651, 0.6229, 0.5466], ["N", 0.9323, 0.2342, 0.5421], ["O", 0.1153, 0.1847, 0.246], ["Al", 0.0902, 0.2051, 0.4999], ["H", 0.4635, 0.0778, 0.2525], ["H", 0.3597, 0.1115, 0.2198], ["H", 0.5507, 0.2788, 0.2328], ["H", 0.5596, 0.7767, 0.1977], ["H", 0.788, 0.0598, 0.9279], ["H", 0.3117, 0.1345, 0.8859], ["H", 0.6785, 0.5, 0.9074], ["H", 0.6288, 0.1517, 0.8793]]}, "structure_after_r2scan": {"lattice_angstrom": [[11.0, 0.0, 0.0], [-5.5, 9.526, 0.0], [0.0, 0.0, 26.362]], "sites_fractional": [["Mo", 0.1627, 0.7213, 0.0646], ["S", 0.83, 0.3879, 0.0057], ["S", 0.8299, 0.3884, 0.1245], ["Mo", 0.3295, 0.0546, 0.0642], ["S", 0.9959, 0.7212, 0.0055], ["S", 0.9966, 0.7222, 0.124], ["Mo", 0.1629, 0.2212, 0.0648], ["S", 0.8297, 0.8884, 0.0049], ["S", 0.8291, 0.8883, 0.1234], ["Mo", 0.3284, 0.5536, 0.0642], ["S", 0.9972, 0.2225, 0.0057], ["S", 0.996, 0.2208, 0.1241], ["Mo", 0.4955, 0.8881, 0.0642], ["S", 0.1615, 0.554, 0.0055], ["S", 0.163, 0.5549, 0.124], ["Mo", 0.4961, 0.3879, 0.0649], ["S", 0.1627, 0.0548, 0.0051], ["S", 0.1628, 0.0542, 0.1238], ["Mo", 0.6632, 0.7217, 0.0641], ["S", 0.3294, 0.3872, 0.0052], ["S", 0.329, 0.3878, 0.124], ["Mo", 0.8296, 0.055, 0.0644], ["S", 0.4956, 0.721, 0.0049], ["S", 0.4951, 0.7205, 0.1224], ["Mo", 0.6632, 0.2221, 0.0652], ["S", 0.3289, 0.8877, 0.0049], ["S", 0.3297, 0.8884, 0.1237], ["Mo", 0.8299, 0.5546, 0.0649], ["S", 0.4977, 0.2223, 0.006], ["S", 0.4948, 0.2204, 0.1237], ["Mo", 0.996, 0.8882, 0.0645], ["S", 0.6631, 0.5544, 0.0056], ["S", 0.6631, 0.5555, 0.1239], ["Mo", 0.9961, 0.3881, 0.065], ["S", 0.6622, 0.0556, 0.0055], ["S", 0.6625, 0.0542, 0.1239], ["Al", 0.5972, 0.1802, 0.5614], ["O", 0.9595, 0.0952, 0.6196], ["Al", 0.7387, 0.9934, 0.331], ["Si", 0.0739, 0.4131, 0.555], ["Al", 0.7061, 0.4919, 0.2576], ["Si", 0.9675, 0.0609, 0.3885], ["O", 0.6971, 0.3702, 0.5886], ["O", 0.692, 0.8217, 0.3225], ["O", 0.984, 0.8768, 0.5994], ["N", 0.23, 0.6794, 0.6642], ["Si", 0.114, 0.579, 0.8622], ["Si", 0.146, 0.7614, 0.3585], ["N", 0.8803, 0.8949, 0.4138], ["Al", 0.8386, 0.0204, 0.8415], ["N", 0.1417, 0.6669, 0.8021], ["O", 0.8234, 0.1033, 0.3863], ["Si", 0.3358, 0.5477, 0.8445], ["N", 0.2442, 0.391, 0.8109], ["N", 0.2492, 0.8811, 0.5092], ["N", 0.9225, 0.308, 0.4472], ["N", 0.7248, 0.1627, 0.6178], ["Al", 0.9638, 0.7715, 0.2749], ["O", 0.4229, 0.4548, 0.7374], ["O", 0.64, 0.3519, 0.2188], ["Si", 0.8096, 0.3078, 0.7434], ["N", 0.7038, 0.6475, 0.5856], ["Si", 0.3619, 0.5407, 0.492], ["O", 0.8298, 0.4283, 0.7919], ["N", 0.9784, 0.4448, 0.6076], ["O", 0.6751, 0.5513, 0.709], ["O", 0.4087, 0.7666, 0.3695], ["O", 0.1126, 0.9463, 0.2766], ["Al", 0.5541, 0.1633, 0.4435], ["Al", 0.2803, 0.0694, 0.7053], ["N", 0.4828, 0.6482, 0.6649], ["N", 0.4145, 0.4569, 0.4498], ["Si", 0.2728, 0.0512, 0.5237], ["Si", 0.7604, 0.8856, 0.4559], ["Si", 0.3472, 0.3263, 0.7779], ["N", 0.307, 0.0994, 0.4581], ["N", 0.0739, 0.5468, 0.5076], ["Si", 0.8251, 0.0857, 0.5898], ["N", 0.4566, 0.1472, 0.6713], ["O", 0.3995, 0.1744, 0.8967], ["O", 0.6448, 0.9427, 0.8136], ["O", 0.9507, 0.6321, 0.7337], ["Si", 0.582, 0.0513, 0.7992], ["Al", 0.6418, 0.8317, 0.6469], ["N", 0.4141, 0.1338, 0.5647], ["N", 0.2905, 0.9221, 0.3405], ["N", 0.6268, 0.1816, 0.8449], ["N", 0.1617, 0.7684, 0.425], ["Si", 0.2818, 0.8197, 0.7712], ["Si", 0.0856, 0.4431, 0.4593], ["Si", 0.8106, 0.3492, 0.6265], ["N", 0.3435, 0.6895, 0.4735], ["O", 0.7042, 0.2639, 0.3938], ["O", 0.5038, 0.6438, 0.8377], ["O", 0.7865, 0.8413, 0.8348], ["O", 0.7842, 0.8166, 0.6671], ["Si", 0.0071, 0.0153, 0.2679], ["Al", 0.1693, 0.2496, 0.3068], ["N", 0.9421, 0.3782, 0.3406], ["O", 0.1626, 0.4948, 0.4057], ["O", 0.2041, 0.4169, 0.3152], ["Si", 0.1944, 0.7129, 0.4869], ["N", 0.6725, 0.4047, 0.8893], ["N", 0.5234, 0.308, 0.4169], ["Si", 0.82, 0.1874, 0.4918], ["N", 0.9989, 0.3855, 0.7487], ["N", 0.206, 0.4534, 0.601], ["O", 0.8321, 0.0913, 0.898], ["O", 0.5305, 0.9003, 0.6716], ["Si", 0.3876, 0.199, 0.622], ["N", 0.6962, 0.9043, 0.581], ["O", 0.7258, 0.4414, 0.3236], ["N", 0.7903, 0.3848, 0.6886], ["O", 0.591, 0.0159, 0.3272], ["Si", 0.5541, 0.5934, 0.7147], ["Si", 0.57, 0.4612, 0.4543], ["O", 0.6437, 0.6067, 0.2622], ["Si", 0.6733, 0.402, 0.3817], ["N", 0.9665, 0.0747, 0.3242], ["N", 0.2692, 0.193, 0.3453], ["Al", 0.8306, 0.4211, 0.8624], ["N", 0.1793, 0.3935, 0.5013], ["O", 0.8825, 0.637, 0.644], ["Si", 0.0042, 0.5466, 0.7673], ["Si", 0.1258, 0.4838, 0.3444], ["Si", 0.2827, 0.9367, 0.4449], ["N", 0.2678, 0.6097, 0.8835], ["N", 0.723, 0.5545, 0.4159], ["Si", 0.8182, 0.553, 0.6955], ["O", 0.3755, 0.7508, 0.7478], ["N", 0.1428, 0.0937, 0.541], ["Al", 0.8562, 0.7268, 0.3925], ["N", 0.4621, 0.3829, 0.609], ["Al", 0.3945, 0.5085, 0.6062], ["O", 0.4699, 0.3276, 0.814], ["O", 0.2607, 0.1764, 0.7524], ["Si", 0.4518, 0.8033, 0.4293], ["N", 0.4537, 0.9697, 0.4234], ["O", 0.9631, 0.1571, 0.8045], ["Si", 0.4408, 0.9256, 0.3545], ["Si", 0.5321, 0.2741, 0.8603], ["N", 0.6614, 0.1718, 0.4994], ["N", 0.1331, 0.6293, 0.3225], ["N", 0.215, 0.1084, 0.6437], ["Si", 0.3898, 0.7365, 0.6867], ["Si", 0.6343, 0.7806, 0.8098], ["Si", 0.8436, 0.7529, 0.624], ["Si", 0.8569, 0.2706, 0.3874], ["Si", 0.697, 0.7715, 0.2646], ["O", 0.6123, 0.841, 0.4302], ["O", 0.6043, 0.8247, 0.2336], ["Si", 0.0788, 0.0489, 0.6032], ["O", 0.8206, 0.0383, 0.4816], ["Al", 0.3267, 0.2461, 0.4107], ["O", 0.0147, 0.4003, 0.8473], ["O", 0.8965, 0.5946, 0.2555], ["Si", 0.6139, 0.4666, 0.5741], ["Si", 0.0586, 0.3242, 0.8011], ["Si", 0.642, 0.739, 0.5504], ["N", 0.4059, 0.1212, 0.2513], ["O", 0.7274, 0.7668, 0.4973], ["O", 0.4118, 0.949, 0.8041], ["O", 0.0852, 0.1667, 0.43], ["N", 0.9719, 0.7252, 0.3445], ["O", 0.9778, 0.5736, 0.8874], ["O", 0.6113, 0.4447, 0.5125], ["Al", 0.9343, 0.5361, 0.3151], ["Si", 0.1378, 0.5319, 0.6359], ["Al", 0.5825, 0.0902, 0.6777], ["O", 0.6187, 0.7309, 0.7519], ["O", 0.2348, 0.9034, 0.7339], ["N", 0.8718, 0.8598, 0.248], ["N", 0.6703, 0.1408, 0.7446], ["Al", 0.284, 0.0632, 0.3054], ["N", 0.4681, 0.6098, 0.5455], ["N", 0.9345, 0.2248, 0.5429], ["O", 0.1148, 0.1693, 0.2456], ["Al", 0.0897, 0.1924, 0.4992], ["H", 0.4306, 0.0476, 0.2401], ["H", 0.3594, 0.137, 0.2206], ["H", 0.5576, 0.265, 0.2324], ["H", 0.5643, 0.7874, 0.2007], ["H", 0.7922, 0.0379, 0.9284], ["H", 0.3168, 0.0995, 0.8812], ["H", 0.673, 0.4819, 0.9103], ["H", 0.6292, 0.1401, 0.8795]]}, "definitions": "The barrier for holes is the channel's valence edge less the insulator's, and that for electrons is the insulator's conduction edge less the channel's. By our own rule, the glass's valence edge passes over one filled level for every 20 anions, which in oxides usually puts it 0.2 to 0.7 eV under the highest, and with nitrogen can put it further. Its conduction edge passes over up to as many empty levels that are spread over fewer than ten atoms.", "run_times": ["r²SCAN and HSE06 on the channel in our DFT code, 2 runs (3 to 12 atoms): 8 to 30 s each on 16 vCPUs (AMD EPYC, Intel Xeon).", "melt, quench and vibrations of the glass with PET-MAD, 6 runs (124 atoms): 2,562 to 3,800 s each on 4 vCPUs (AMD EPYC).", "r²SCAN relaxation of the glass in our DFT code, 6 runs (124 atoms): 82 to 322 s each on 16 vCPUs (AMD EPYC, Intel Xeon).", "levels of the glass in our DFT code, once with HSE06 and twice with dielectric-dependent PBE0, 6 runs (124 atoms): 240 to 288 s each on 16 vCPUs (AMD EPYC).", "melt and quench of the film with PET-MAD, 16 runs (150 atoms): 2,241 to 3,450 s each on 4 vCPUs (AMD EPYC).", "relaxation of the sheet on the film with PET-MAD and D3, 16 runs (186 atoms): 435 to 943 s each on 4 vCPUs (AMD EPYC).", "r²SCAN+rVV10 relaxation of the stack in our DFT code, 16 runs (186 atoms): 49 to 140 s each on 16 vCPUs (AMD EPYC, Intel Xeon)."]}